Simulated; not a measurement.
{"formula": "AgMn2Se4", "space_group": "Fd-3m", "property": "magnetocrystalline anisotropy and orbital moments", "method": {"name": "r²SCAN with spin–orbit coupling, by second variation with a local stand-in for r²SCAN's exchange–correlation kernel in the spins' response", "program": "dft", "known_error": "We haven't tested its orbital moments against measurements."}, "notes": ["Orbital moments are means over a site's atoms, within atomic spheres, in second variation, and positive where parallel to the atom's spin.", "The finest k-mesh has 125 points, with 171 empty bands and a smearing of 0.1 eV.", "The remaining notes are on the crystal's structure and ground state.", "Without a U, r²SCAN can turn an insulating sulfide or selenide with moments into a metal, as r²SCAN did GaV₄S₈ in our tests, though most such metals had no gap in HSE06 either.", "r²SCAN can give a metal moments that are too large, or that the real one lacks, and can choose the wrong order."], "caution": "The crystal's structure or ground state is in some doubt; see the notes after the results.", "values": {"anisotropy_constant_MJ_per_m3": null, "spin_magnetisation_T": 0.52, "orbital_moments_μB": {"spins along a": {"Ag": 0.006, "Mn": 0.017, "Se": 0.012}}}, "structure": {"origin_choice": 2, "cell": {"a": 10.754}, "sites": [["Ag", "8a", 0.125, 0.125, 0.125], ["Mn", "16d", 0.5, 0.5, 0.5], ["Se", "32e", 0.2629, 0.2629, 0.2629]], "relaxed_in": "r²SCAN", "starting_structure": "a calculated one, made by putting other elements into a structure from the Materials Project or the Crystallography Open Database and relaxing it with the learned potential PET-OMat"}, "ground_state": {"method": "r²SCAN", "program": "dft", "energy_above_hull_meV_per_atom": 0, "magnetic_order": "ferromagnetic"}, "notes_on_the_results": {"notes": ["Spin–orbit coupling is added to the collinear state by second variation. In r²SCAN the spin moments within atomic spheres are Ag −0.08, Mn 3.75, Se −0.17 μB.", "The crystal and its order are cubic, so to second order in the coupling no direction is favoured. The fourth-order constant that is left isn't calculated. In a metal it is usually some hundredths of a MJ/m³, but can be much more where an atom has a large orbital moment.", "The remaining notes are on the crystal's structure and ground state.", "The Mn ions lie on a symmetry axis and, by a rough count from the net moment, may have their d level partly filled, and no run started from a Jahn–Teller distortion that alternates from ion to ion. So r²SCAN could have missed a gap that needs such a distortion, or an order of the orbitals or charges."]}, "run_times": {"this_property": ["r²SCAN single point with force-theorem magnetic anisotropy (14 atoms, 5×5×5 k-mesh, spin-polarised): 2.4 min on 4 vCPUs (Intel Xeon)."]}}